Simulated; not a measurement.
{"formula": "Rb2ReI4Br2", "space_group": "C2/m", "property": "refractive index and optical absorption", "method": {"name": "r²SCAN+rVV10 by independent particles, moved to HSE06's gap, without excitons, local fields, phonons or spin–orbit coupling", "program": "dft", "known_error": "We have no test on magnets, and in our tests on 54 other crystals with direct gaps over 1.2 eV, it missed the refractive index measured below the gap by 3% on average."}, "notes": ["In a magnet one shift for all transitions is crude, and those within an ion's own shell, which colour many such crystals, are missing. If p, d or f levels of Re and I form a band edge, spin–orbit coupling mixes them, which can brighten a weak or forbidden transition, though not one that parity forbids, and can shrink the spread between polarisations.", "Spin–orbit coupling, which is left out, may change the gap and this spectrum.", "The onsets share the error of HSE06's gap. In our one test on a magnet of a 4d or 5d metal HSE06's gap was about 2 eV wider than the measured one, and in 44 magnetic insulators of 3d metals it missed by 0.7 eV on average.", "The remaining notes are on the crystal's structure and ground state.", "Without a U, the gap in r²SCAN+rVV10 of a compound with moments on an open d shell can be several times too narrow.", "With spin–orbit coupling a gap in r²SCAN+rVV10 is usually too narrow, so it needn't be nearer the real one than the gap without.", "The magnetic orders were compared without spin–orbit coupling, which is strong on Re, and can change which is lowest.", "r²SCAN+rVV10 can choose the wrong magnetic order, or give one to a crystal that really has none."], "values": {"refractive_index_at_long_wavelengths": 2.16, "electronic_permittivity": 4.65, "refractive_index_at_589_nm": 2.38, "refractive_index_at_589_nm_by_polarisation": {"at 37° from c": 2.24, "at 3° from b": 2.44, "at 11° from a": 2.46}, "birefringence_at_long_wavelengths": 0.123, "birefringence_at_589_nm": 0.22, "abbe_number": null, "onset_of_direct_absorption_at_1_per_μm_eV": 2.52, "onset_above_band_gap_eV": 0.25, "onset_of_direct_absorption_at_10_per_μm_eV": 2.6, "direct_absorption_at_589_nm_per_μm": 0, "efficiency_of_an_ideal_solar_cell_0.5_μm_thick_by_direct_absorption_percent": 11.8}, "structure": {"cell": {"a": 11.169, "b": 11.42, "c": 7.639, "beta": 137.14}, "sites": [["Rb", "4h", 0, 0.2272, 0.5], ["Re", "2a", 0, 0, 0], ["I", "4g", 0, 0.2399, 0], ["I", "4i", 0.2809, 0, 0.0768], ["Br", "4i", 0.2076, 0, 0.4794]], "relaxed_in": "r²SCAN+rVV10", "starting_structure": "a calculated one from the Alexandria database"}, "ground_state": {"method": "r²SCAN+rVV10", "program": "dft", "energy_above_hull_meV_per_atom": 2, "magnetic_order": "antiferromagnetic"}, "notes_on_the_results": {"notes": ["Every transition is moved up by 0.69 eV, which makes the least direct gap 2.28 eV, as in HSE06. That is also its band gap, to within 0.02 eV.", "The transition across r²SCAN+rVV10's least direct gap is forbidden or nearly so: its Kane energy 2|p|²/m is under 0.01 eV. The first transition at that point whose mean Kane energy is 1 eV or more lies 2.04 eV higher.", "Some polarisation reaches 1 per μm at 2.51 eV, and at 2.60 eV all of them do, a spread of 0.09 eV. The first polarisation lies at 7° from b and the last nearly perpendicular to the ab plane, 89° apart.", "Up to 9 eV, the mean ε₂, smoothed by 0.1 eV, has peaks of 3.5 at 2.8 eV, 3.3 at 4.1 eV and 5.7 at 8.5 eV.", "The mean index rises by 0.5752 from 656 to 486 nm, for an Abbe number of 2.4, which doesn't count, since the crystal absorbs at or near those wavelengths.", "Sunlight (AM1.5G) offers 9.4 mA/cm² above the band gap of 2.27 eV, of which a film 500 nm thick on a mirror, with no reflection at its front, absorbs 6.5. With only the radiative loss of a perfect absorber with that gap, a film's efficiency would be 11.8%."]}, "run_times": {"this_property": ["HSE06 single point with band energies (18 atoms, 12 k-points, bands at 7 k-points, spin-polarised): 66 s on 32 vCPUs (Intel Xeon).", "r²SCAN+rVV10 single point with independent-particle optics (18 atoms, 64 k-points, 237 bands, k·p interpolation between the k-points, spin-polarised): 2.6 min on 16 vCPUs (Intel Xeon).", "r²SCAN+rVV10 single point with independent-particle optics (18 atoms, 64 k-points, 1 k-point for the optics, 48 empty bands, spin-polarised): 78 s on 16 vCPUs (Intel Xeon).", "Together these used 98 vCPU-minutes."]}}